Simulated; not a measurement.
{"formula": "Rb2MoO3(SeO3)", "space_group": "Pnma", "property": "band gap under pressure", "method": {"name": "r²SCAN, from cells of slightly less and more volume with the shape and atoms relaxed, at 0 K", "program": "dft", "known_error": "In our tests of r²SCAN on nine mostly stiff crystals without moments, the gap's dE/d ln V was on average 1.0 eV from the measured one and its dE/dP 7 meV per GPa, though a soft crystal's error per GPa can be many times that."}, "notes": ["The remaining notes are on the crystal's structure and ground state.", "In a wide-gap oxide of Ti, V, Nb, Ta, Mo or W, the gap in r²SCAN is typically 0 to 15% below the measured edge of absorption, by our tests."], "values": {"gap_slope_with_pressure_meV_per_GPa": -87.4, "gap_slope_with_log_volume_eV": 2.3, "least_direct_gap_slope_with_log_volume_eV": 2.09, "hydrostatic_bulk_modulus_GPa": 26.3}, "structure": {"cell": {"a": 7.811, "b": 6.204, "c": 14.424}, "sites": [["Rb", "4c", 0.1266, 0.25, 0.0328], ["Rb", "4c", 0.1578, 0.25, 0.2993], ["Mo", "4c", 0.1013, 0.25, 0.7691], ["Se", "4c", 0.0826, 0.25, 0.5623], ["O", "4c", 0.2578, 0.25, 0.4981], ["O", "4c", 0.329, 0.25, 0.7778], ["O", "8d", 0.0469, 0.0253, 0.8349], ["O", "8d", 0.1111, 0.0481, 0.6438]], "relaxed_in": "r²SCAN", "starting_structure": "a measured one from the Crystallography Open Database"}, "ground_state": {"method": "r²SCAN", "program": "dft", "energy_above_hull_meV_per_atom": 0, "band_gap_eV": 3.46, "magnetic_order": "none"}, "notes_on_the_results": {"notes": ["With 2% less and more volume (steps of 0.02 in ln V), and the shape and atoms relaxed, the pressure changes by +0.57 and −0.49 GPa, which is a bulk modulus of 26.3 GPa. Each 1% of volume changes a by 0.28%, b by 0.29% and c by 0.42%.", "The r²SCAN gap changes by −46 meV when squeezed and by +46 meV when stretched, so dE/d ln V is 2.30 eV and dE/dP is −87.4 meV per GPa.", "The least direct gap changes by −42 meV when squeezed and by +41 meV when stretched, so its dE/d ln V is 2.09 eV and its dE/dP is −79.5 meV per GPa."]}, "run_times": {"this_property": ["r²SCAN relaxation in a fixed cell, 8 runs (40 atoms, 60 k-points): from 43 s (2 steps) to 2.1 min (6 steps) on 16 vCPUs (Intel Xeon), summing to 10 min.", "r²SCAN single point with band energies, 3 runs (40 atoms, 18 k-points, bands at 25 k-points): 11 to 36 s each on 16 vCPUs, summing to 72 s.", "Together these used 3.1 vCPU-hours."]}}